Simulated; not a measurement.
{"formula": "KRaAsS4", "space_group": "P2_1/m", "property": "relaxed structure and formation energy", "method": {"name": "r²SCAN+rVV10", "program": "dft", "known_error": "On compounds with a large volume per atom in our tests, it missed measured formation enthalpies by 0.06 eV per atom and volumes by 1.7% on average."}, "notes": ["A learned potential took the relaxation's first steps, and DFT finished it. No distortion of lower symmetry was looked for, except any that an order of spins or orbitals brings, so the crystal may be unstable against one.", "The values with spin–orbit coupling rest on a further run, with no atom moved. All the others leave it out.", "The hull is built from a list of measured and predicted phases of these elements, in the same method. Most of those were relaxed by a learned potential and then loosely by DFT, which in a few left the potential's cell as it was.", "A label such as S1 counts that element's sites, in the structure's order.", "The formation energy is relative to bcc K, bcc Ra, grey As and orthorhombic S₈.", "Our list of phases has no other structure of this formula, so none was compared.", "Nearly all the compounds of Ra from which the hull is built are copies of like elements' compounds, so a missing competing phase is likelier than usual.", "Radium has no stable isotope, so this crystal is radioactive.", "The gap in r²SCAN+rVV10 is typically 20 to 30% too narrow, by our tests."], "values": {"formation_energy_eV_per_atom": -1.2, "energy_above_hull_meV_per_atom": 2, "cohesive_energy_eV_per_atom": 3.77, "band_gap_eV": 2.16, "gap_is_direct": true, "least_direct_gap_eV": 2.16, "density_g_per_cm3": 3.78, "volume_Å3_per_atom": 29.43, "magnetic_order": "none", "formation_energy_with_spin_orbit_eV_per_atom": -1.199, "band_gap_with_spin_orbit_eV": 2.16, "least_direct_gap_with_spin_orbit_eV": 2.16, "dimensions_of_bonding": 3, "is_polar": false, "nearest_neighbours_Å": {"As–S": 2.15, "Ra–S": 3.23, "K–S": 3.27}, "neighbours": {"K": "8 S at 3.27 to 3.92 Å [1 more S at 4.62 Å]", "Ra": "9 S at 3.23 to 3.66 Å", "As": "4 S (1 at 2.15, 2 at 2.16 and 1 at 2.21 Å) [AsS₄ tetrahedron, angles 106 to 113°]", "S1": "1 As at 2.21 Å, 4 Ra (1 at 3.32, 2 at 3.50 and 1 at 3.66 Å) and 1 K at 3.92 Å", "S2": "1 As at 2.15 Å, 1 Ra at 3.23 Å and 3 K (1 at 3.27 and 2 at 3.55 Å)", "S3": "1 As at 2.16 Å, 2 K at 3.27 and 3.31 Å and 2 Ra at 3.30 and 3.41 Å"}, "shortest_distances_of_other_pairs_Å": {"Ra–As": 3.67, "K–As": 3.82}, "lowest_mixture_of_other_formulas": [{"formula": "Ra3As2S8", "space_group": "P-3m1", "share_of_atoms": 0.619, "formation_energy_eV_per_atom": -1.293, "structure_is_by_analogy": true}, {"formula": "K3AsS4", "space_group": "Pnma", "share_of_atoms": 0.381, "formation_energy_eV_per_atom": -1.056, "structure_is_from": "the Materials Project"}], "energy_above_that_mixture_meV_per_atom": 2}, "structure": {"cell": {"a": 6.879, "b": 6.834, "c": 9.14, "beta": 106.5}, "sites": [["K", "2e", 0.214, 0.25, 0.4339], ["Ra", "2e", 0.2779, 0.25, 0.9606], ["As", "2e", 0.6878, 0.25, 0.7763], ["S", "2e", 0.8277, 0.25, 0.0259], ["S", "2e", 0.9077, 0.25, 0.6494], ["S", "4f", 0.494, 0.5042, 0.7263]], "relaxed_in": "r²SCAN+rVV10", "before_relaxation": {"source": "a guess, made by putting other elements into another crystal's structure, with its cell estimated from like compounds, by learned potentials and a fit to DFT's volumes", "space_group": "P2_1/m", "cell": {"a": 7.011, "b": 6.837, "c": 9.254, "beta": 104.94}, "sites": [["K", "2e", 0.2256, 0.25, 0.4447], ["Ra", "2e", 0.269, 0.25, 0.9598], ["As", "2e", 0.6871, 0.25, 0.7755], ["S", "2e", 0.8186, 0.25, 0.0191], ["S", "2e", 0.9064, 0.25, 0.6508], ["S", "4f", 0.4986, 0.5036, 0.7277]]}}, "notes_on_the_results": {"notes": ["Through its 9 S, Ra shares faces with 2 Ra and 1 As, edges with 2 Ra and 3 As, and corners with 4 Ra. Through its 4 S, As shares a face with 1 Ra, and edges with 3 Ra. That count leaves out K.", "The relaxed crystal is itself among the listed phases, one built by analogy with a form of KBaAsS₄.", "No moments survive from a start with parallel spins.", "The band gap is direct, at the zone-boundary point k = (0.5, 0, 0). Here k is in the reciprocal axes of the conventional cell."]}, "run_times": {"relaxation_and_ground_state": ["The learned potential PET-MAD, first guess at the structure, which DFT may not use (14 atoms): 11 s on 4 vCPUs (AMD EPYC).", "r²SCAN+rVV10 single point, 2 runs (14 atoms): 38 s (18 k-points) and 52 s (24 k-points, spin-polarised) on 4 vCPUs.", "r²SCAN+rVV10 single point (14 atoms, 96 k-points): 10 s on 16 vCPUs (AMD EPYC).", "r²SCAN+rVV10 relaxation (14 atoms, 24 k-points, 8 steps): 56 s on 16 vCPUs (Intel Xeon).", "r²SCAN+rVV10 single point with band energies, 2 runs (14 atoms, 24 k-points): 25 s (bands at 76 k-points) and 30 s (bands at 23 k-points) on 16 vCPUs.", "r²SCAN+rVV10+SOC single point with band energies (14 atoms, 18 k-points, bands at 11 k-points): 71 s on 16 vCPUs (Intel Xeon).", "Together these used 58 vCPU-minutes."]}}